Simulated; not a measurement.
{"formula": "CrMnCo2", "space_group": "P4/mmm", "property": "Bader charges", "method": {"name": "r²SCAN, with Bader's analysis of the density", "program": "our DFT code", "known_error": "In our tests on over 100 crystals, our DFT code's and VASP's mean charges of an element differed by 0.01 e in the median, and by about 0.3 e at most, in perchlorates, where our DFT code's match a calculation with all the electrons."}, "notes": ["A Bader charge is not an oxidation state: in a salt it's usually smaller, and in an alloy it also counts how the atoms share the space.", "Our own script averages the atoms' charges, and gives any maximum of the density on a bond between two like atoms of a non-metal or metalloid to those atoms.", "Electrons between the atoms, as in an electride, count as an atom's unless the density has a maximum there.", "The remaining notes are on the crystal's structure and ground state.", "r²SCAN puts the magnetic metals Cr, Fe and Co too low in energy beside many of their compounds, so one that has been made can seem unstable, most of all where that element is among its competing phases.", "r²SCAN can give a metal moments that are too large, or that the real one lacks, and can choose the wrong order."], "values": {"mean_charges_e": {"Cr": 0.53, "Mn": 0.26, "Co": -0.4}, "mean_basin_volumes_Å3": {"Cr": 10.9, "Mn": 11.4, "Co": 12.7}}, "structure": {"cell": {"a": 3.524, "c": 3.847}, "sites": [["Cr", "1a", 0, 0, 0], ["Mn", "1c", 0.5, 0.5, 0], ["Co", "2e", 0, 0.5, 0.5]], "relaxed_in": "r²SCAN", "starting_structure": "a calculated one from the Alexandria database"}, "ground_state": {"method": "r²SCAN", "program": "our DFT code", "energy_above_hull_meV_per_atom": 140, "magnetic_order": "ferrimagnetic"}, "run_times": {"this_property": ["Our DFT code, r²SCAN single point with Bader charges (4 atoms, 4,312 k-points, spin-polarised): 83 s on 4 vCPUs (AMD EPYC)."]}}